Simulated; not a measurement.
{"formula": "Fe3Ga", "space_group": "Fm-3m", "property": "relaxed structure and ground state", "method": {"name": "RPBE", "program": "dft", "in_general": "The crystal is relaxed with density functional theory in a plane-wave PAW code, using RPBE, a GGA functional, with spin. DFT starts from a learned potential's guess (PET-MAD or PET-OMat) where that lies near the starting structure, and from the starting structure too where the guess goes far. A few collinear magnetic orders are tried wherever a moment survives, and the relaxation keeps the starting symmetry unless such an order lowers it. All this is at 0 K, for perfectly ordered crystals, without zero-point energy, spin–orbit coupling, a Hubbard U or long-range dispersion forces.", "caveats": ["Fe–Ga crystals of this composition are usually body-centred cubic, and only partly ordered. This is their fully ordered form, in Fm-3m, with the same cubic axes."]}, "structure": {"cell": {"a": 5.833}, "sites": [["Fe", "4a", 0, 0, 0], ["Fe", "8c", 0.25, 0.25, 0.25], ["Ga", "4b", 0.5, 0.5, 0.5]], "relaxed_in": "RPBE", "starting_structure": "a calculated one from the Materials Project", "before_relaxation": {"space_group": "Fm-3m", "cell": {"a": 5.783}, "sites": [["Fe", "4a", 0, 0, 0], ["Fe", "8c", 0.25, 0.25, 0.25], ["Ga", "4b", 0.5, 0.5, 0.5]]}}, "values": {"volume_Å3_per_atom": 12.41, "density_g_per_cm3": 7.94, "formation_energy_eV_per_atom": -0.077, "band_gap_eV": 0.0, "magnetic_order": "ferromagnetic", "net_spin_moment_μB_per_formula_unit": 6.64, "largest_atomic_spin_moment_μB": 2.47}, "notes_on_the_results": {"notes": ["Relaxed Fe₃Ga: space group Fm-3m, 4 atoms in the primitive cell, 12.41 Å³ per atom, 7.94 g/cm³", "Neighbours: Fe1 has 8 Fe at 2.53 Å and 6 Ga at 2.92 Å. Fe2 has 10 Fe (4 at 2.53 and 6 at 2.92 Å) and 4 Ga at 2.53 Å. Ga has 14 Fe (8 at 2.53 and 6 at 2.92 Å).", "Formation energy: −0.077 eV per atom, from ferromagnetic bcc Fe (space group Im-3m) and α-Ga (space group Cmce).", "Magnetism: ferromagnetic, with a net moment of 6.64 μB per formula unit (μ₀M = 1.559 T). The moments within atomic spheres, whose radii are about 0.4 of each atom's shortest bond and so grow with it, are Fe1 2.47, Fe2 2.22, Ga −0.08 μB.", "This is the lowest state found from 14 collinear starts. On the structure relaxed from parallel spins, rougher runs with fewer k-points give the states these energies in meV per Fe, by the share of pairs that are opposed: parallel, 0; 1/4 of Fe1–Fe2 at 2.53 Å and half of Fe2–Fe2 at 2.92 Å, +70; 1/4 of Fe1–Fe2 at 2.53 Å and 1/3 of Fe2–Fe2 at 2.92 Å, +71; all of Fe1–Fe2 at 2.53 Å and none of Fe2–Fe2 at 2.92 Å, +301. With each relaxed and with the full k-points, the best other state of this shape lies 67 meV per Fe higher. One opposed order ends in a cell of another shape, which differs from this one by a strain of up to 12%, and lies 40 meV per Fe above this state. That isn't a coupling of the spins, and isn't counted as one. An order that turns over less often, as with two layers up and two down, or unevenly, as with one spin in four, lies closer to parallel spins, at +40 meV per Fe with the full k-points, but isn't counted as the best other state. The list leaves out further states, from +93 up.", "Band gap (RPBE): none, so it is a metal. The density of states at the Fermi level, averaged over about 0.1 eV, is 1.13 per eV per atom. Its spin polarisation is 55%, in favour of the minority spin."]}, "run_times": {"this_calculation": ["RPBE single point, 16 runs: from 4 s (4 atoms, 9×9×9 k-mesh, light settings) to 26 s (16 atoms, 216 k-points, spin-polarised, light settings) on 4 vCPUs (Intel Xeon), summing to 2.3 min.", "RPBE single point (16 atoms, 480 k-points, spin-polarised): 9 s on 16 vCPUs (AMD EPYC).", "RPBE relaxation, 2 runs (4 atoms, spin-polarised): 13 s (9×9×9 k-mesh, 7 steps) and 16 s (16×16×16 k-mesh, 5 steps) on 4 vCPUs (Intel Xeon).", "RPBE relaxation, 5 runs (spin-polarised): from 6 s (8 atoms, 500 k-points, 6 steps) to 28 s (16 atoms, 200 k-points, 7 steps) on 16 vCPUs, summing to 73 s.", "RPBE single point (8 atoms, 432 k-points, spin-polarised, light settings): 1.9 min on 4 vCPUs (Intel Xeon).", "RPBE single point with band energies (4 atoms, 16×16×16 k-mesh, bands at 145 k-points, spin-polarised): 14 s on 4 vCPUs (Intel Xeon).", "Together these used 42 vCPU-minutes."]}}